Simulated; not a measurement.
{"formula": "AgCuGa2Se4", "space_group": "I-4", "property": "band gap", "method": {"name": "HSE06, without phonons or spin–orbit coupling, but for the values that name the coupling", "program": "dft", "known_error": "In our tests on 80 compounds of Cu or Ag, HSE06 missed the measured gap by 0.35 eV on average, and was usually too narrow."}, "structure": {"cell": {"a": 5.786, "c": 11.139}, "sites": [["Ag", "2a", 0, 0, 0], ["Cu", "2c", 0, 0.5, 0.25], ["Ga", "2b", 0, 0, 0.5], ["Ga", "2d", 0, 0.5, 0.75], ["Se", "8g", 0.2351, 0.2361, 0.3682]], "relaxed_in": "r²SCAN", "starting_structure": "a calculated one from the Materials Project"}, "values": {"band_gap_eV": 1.31, "gap_type": "direct", "valence_top_at": "Γ", "conduction_bottom_at": "Γ", "least_direct_gap_eV": 1.31, "band_gap_with_spin_orbit_eV": 1.28}, "ground_state": {"method": "r²SCAN", "program": "dft", "energy_above_hull_meV_per_atom": 11, "band_gap_eV": 0.58, "magnetic_order": "none"}, "notes_on_the_results": {"notes": ["The gap with spin–orbit coupling is HSE06's, less the 0.03 eV that the coupling takes from the gap in r²SCAN on this structure."]}, "run_times": {"this_property": ["HSE06 single point with band energies (8 atoms, 75 k-points, bands at 1 k-point): 63 s on 16 vCPUs (AMD EPYC).", "r²SCAN+SOC single point with band energies (8 atoms, 75 k-points, with a search for the band edges): 2.0 min on 16 vCPUs (AMD EPYC).", "Together these used 49 vCPU-minutes.", "Of these, the runs added for a study of the band edges with spin–orbit coupling used 32 vCPU-minutes."]}}